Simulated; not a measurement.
{"title": "Cl₂ breaking the Si–Ge back bond of (*Ge)(*Si)SiCl₂, on Si(100)-(2×1), with one Cl on each dimer atom (after 1 Cl₂)", "sort": "cleavage of a back bond", "process": "chemical etching, by neutral molecules or atoms in a vacuum, with no ions, light or solvent", "equation": "(*Ge)(*Si)SiCl₂ + Cl₂(g) → (*Si)SiCl₃ + *GeCl", "notation": "A star marks an atom that is bound to the rest of the solid, a dot a dangling bond, and (g) one molecule or atom in the gas.", "surface": "Si(100)-(2×1), with one Cl on each dimer atom. Ge took the place of one of the Si atoms that bind the reacting atom to the solid. The surface had already been through (*Ge)(*Si)(*SiCl)SiCl + Cl₂(g) → (*Ge)(*Si)SiCl₂ + *SiCl₂. Each earlier step gave the lowest such product that a search found, whatever its barrier.", "molecules": ["Cl₂, chlorine"], "series": [{"series": "A molecule breaks one of a surface atom's bonds (the proton's relay: none; the surface: Si(100)-(2×1), with one Cl on each dimer atom; the site: 1; the bond: to *Ge (a back bond); the atom's end groups: Cl₂; the atom's bonds to the solid: 2; the earlier steps: 1 × Cl₂; the atom's replaced neighbours: 1 Ge)", "what_changes": "the etchant", "here": "Cl₂"}, {"series": "A molecule breaks one of a surface atom's bonds (the etchant: Cl₂; the proton's relay: none; the surface: Si(100)-(2×1), with one Cl on each dimer atom; the site: 1; the atom's end groups: Cl₂; the atom's bonds to the solid: 2; the earlier steps: 1 × Cl₂; the atom's replaced neighbours: 1 Ge; the kind of bond: one to the solid)", "what_changes": "the bond", "here": "to *Ge (a back bond)"}, {"series": "A molecule breaks one of a surface atom's bonds (the etchant: Cl₂; the proton's relay: none; the surface: Si(100)-(2×1), with one Cl on each dimer atom; the site: 1; the atom's end groups: Cl₂; the atom's bonds to the solid: 2; the earlier steps: 1 × Cl₂; the kind of bond: one to the solid)", "what_changes": "the atom's replaced neighbours, and where an atom has unlike bonds the one that breaks", "here": "1 Ge, bond to *Ge (a back bond)"}, {"series": "A molecule breaks one of a surface atom's bonds (the etchant: Cl₂; the proton's relay: none; the surface: Si(100)-(2×1), with one Cl on each dimer atom; the site: 1; the atom's end groups at first: Cl; the atom's replaced neighbours: 1 Ge; the kind of bond: one to the solid; the earlier steps' gas: Cl₂)", "what_changes": "the number of earlier steps on that atom, and where an atom has unlike bonds the one that breaks", "here": "1, (*Ge)(*Si)SiCl₂, bond to *Ge (a back bond)"}, {"series": "A molecule breaks one of a surface atom's bonds (the etchant: X₂; the proton's relay: none; the surface: Si(100)-(2×1), with one X on each dimer atom; the site: 1; the bond: to *Ge (a back bond); the atom's end groups: X₂; the atom's bonds to the solid: 2; the earlier steps: 1 × X₂; the atom's replaced neighbours: 1 Ge)", "what_changes": "the halogen X", "here": "Cl"}], "method": {"slab": "The slab was cut from the bulk crystal, with 7 atomic layers and an H-capped back. The lowest 2 layers and their H are held. For this record DFT relaxed all but the 32 held atoms of the slab's 82 (GeSi₅₅H₁₆Cl₁₀), in a periodic cell of 10.87 by 10.87 Å at 90° (1.18 nm²) that is 27.5 Å high.", "dft": "Plane-wave PAW DFT, with a cutoff of 510 eV (around which the plane waves fade out), a 2×2 mesh of k-points shifted from Γ by 0.5 and 0.5 of a step, Gaussian smearing of 0.01 eV and a dipole correction. Each gas is one molecule in a box, at the same cutoff. Structures were converged on r²SCAN+rVV10's own forces, to 0.03 eV/Å unless a doubt says otherwise, by our optimiser, in which a learned potential only chooses the next point. Each energy is then a single point with a search for lower electronic states, magnetic ones included. The values in HSE06-D3(BJ), rev-vdW-DF2, RPBE and ωB97M-V are such single points on r²SCAN+rVV10's structures, and not those methods' own minima or saddles. RPBE has no dispersion term, so can put a state that dispersion binds, as it does a large adsorbed molecule, far too high.", "search": "Paths were searched with the potential PET-MAD (PET-MAD-S 1.6, learned from r²SCAN without spin), with D3(BJ) added. From 1 choice of reacting atoms it relaxed 112 poses with the bonds half made, tried to climb from 16 of them to saddles, and drove the bonds from 26 other starts, and found 5 paths, repeats included. One of the lowest paths was then tried in DFT. Each saddle has a negative curvature in DFT, and was followed down on both sides. A lower path, or another reaction altogether, may exist. Any barrier between the gas and the path's start wasn't searched for in DFT. Beside those counts, a second search from 38 new starts, with another learned potential, offered DFT no further path. Paths that begin after some other reaction were refused. That was so for 4 of the first search's tries, so another reaction may come first. The lowest product was also sought by a second search, from new starts. DFT also relaxed an adsorbed form that an earlier search had met on this surface, for this step or another. That gave the adsorbed complex.", "clusters": "A value “on a cluster” is the slab's in ωB97M-V, plus the named method's less ωB97M-V's on H12Cl4GeSi5, which is cut from each structure around the reacting atoms, with H on its 12 cut bonds. A gas is its own cluster. Those runs are the DFT code's, all-electron and scalar-relativistic, with the functionals in x2c-TZVPPall with added diffuse functions, and with no counterpoise correction. CCSD(T) is on restricted Hartree–Fock orbitals, with a frozen core and frozen natural orbitals, in x2c-TZVPPall, and MP2 adds the step to x2c-QZVPPall with diffuse functions, without extrapolating. Whatever the cluster leaves out, such as most of a molecule's binding by dispersion, stays the hybrid's. As a test of the cut, the change from r²SCAN+rVV10 to ωB97M-V in the barrier differs by 0.15 eV between cluster and slab, or 26% of that value.", "zero_point_terms": "They are harmonic, from the vibrations of 10 atoms at and around the reacting bonds, with all the others held.", "warnings": "The optimiser's points go through the program's interface for dynamics, which can warn of a trajectory's energy whenever the search jumps to an unrelated structure. A real change of electronic state at a given structure shows against its single point, and is then listed as a doubt."}, "known_errors": ["Where 17 saddles from the same search were set against experiments, mostly for small molecules on silicon and metals, r²SCAN+rVV10's energy from the gas was off by 0.38 eV on average (70% of their mean size), and too low in 16. Against seven measured activation energies of eliminations from silanes, halodisilanes and germanes in the gas, r²SCAN+rVV10 with zero-point terms was off by 0.18 eV on average (8%), and missed our mark on the changes between like reactions (0.28 eV off, or about 100% of their mean size). On those molecules ωB97M-V (7%) and CCSD(T) (5%) met our marks. The highest step of one atom's removal didn't predict the measured activation energies of eight whole etches of Si and SiO₂, and missed our mark. Three of those, all by halogens or their atoms, had a stage for which no path to a stable product was found, and the other five were off by 0.8 eV on average (about 80%).", "In a random 44 steps with a whole barrier, a harder search from another seed moved that by a mean 0.04 eV (3%), and lowered no highest saddle by over 0.05 eV, but in two it found only a barrier 0.3 or 0.5 eV (5 or 48%) higher. Of eight with a partial or stray path, it lowered one by 1.05 eV (75% of those barriers' mean). Of 11 with no barrier, it gave a saddle in one. ", "Energies are electronic ones, extrapolated to no smearing, with no zero-point, thermal or entropy terms and no spin–orbit coupling. They hold for this slab and coverage, and the slab's size wasn't varied for this case.", "A surface that earlier steps prepared may not be in its lowest form. "], "doubts": ["In this step both of the molecule's halves form new bonds. A step in which one atom is taken and the rest escapes as a radical wasn't searched, and may be easier.", "Some of these results are doubtful; see the notes after them."], "reacting_bonds": {"mechanism_searched": "The reacting Si atom gains Cl, and the Ge atom from which it parts gains Cl.", "site_and_mechanism": "directly", "bonds_to_form": ["Si49–Cl83", "Ge48–Cl84"], "bonds_to_break": ["Cl83–Cl84", "Si49–Ge48"]}, "outcome": "One saddle was found on the path.", "values": [{"quantity": "barrier", "definition": "The energy of the saddle less that of the adsorbed complex. The path itself starts 0.06 eV above the latter, and no barrier between those two was calculated.", "eV": {"r²SCAN+rVV10": 0.57, "CCSD(T) on a cluster": 0.57, "HSE06-D3(BJ)": 0.6, "rev-vdW-DF2": 0.54, "RPBE": 1.18, "ωB97M-V": 0.57}, "agreement": "The slab's 4 methods with dispersion span 0.06 eV, or 11% of r²SCAN+rVV10's value.", "zero_point_term_to_add_eV": {"r²SCAN+rVV10": 0.0}}, {"quantity": "saddle's energy from the gas", "definition": "The energy of the saddle less that of the reactants apart. It's negative where the saddle lies below the gas's level.", "eV": {"r²SCAN+rVV10": 0.35, "CCSD(T) on a cluster": 0.4, "HSE06-D3(BJ)": 0.4, "rev-vdW-DF2": 0.33, "RPBE": 1.28, "ωB97M-V": 0.39}, "agreement": "The slab's 4 methods with dispersion agree on the sign, and span 0.07 eV, or 20% of r²SCAN+rVV10's value. RPBE, without dispersion, has the same sign as r²SCAN+rVV10.", "zero_point_term_to_add_eV": {"r²SCAN+rVV10": 0.02}}, {"quantity": "reverse barrier", "definition": "The energy of the saddle less that of the path's end.", "eV": {"r²SCAN+rVV10": 2.81, "CCSD(T) on a cluster": 2.88, "HSE06-D3(BJ)": 2.74, "rev-vdW-DF2": 2.51, "RPBE": 2.4, "ωB97M-V": 3.01}, "agreement": "The slab's 4 methods with dispersion span 0.50 eV, or 18% of r²SCAN+rVV10's value.", "zero_point_term_to_add_eV": {"r²SCAN+rVV10": -0.03}}, {"quantity": "largest rise", "definition": "Each method's own largest rise from one state to a later one, between the reactants and the products, among the states that it calculated. In r²SCAN+rVV10 it's from the adsorbed complex to the saddle.", "eV": {"r²SCAN+rVV10": 0.57, "CCSD(T) on a cluster": 0.57, "HSE06-D3(BJ)": 0.6, "rev-vdW-DF2": 0.54, "RPBE": 1.28, "ωB97M-V": 0.57}, "agreement": "The slab's 4 methods with dispersion span 0.06 eV, or 11% of r²SCAN+rVV10's value.", "zero_point_term_to_add_eV": {"r²SCAN+rVV10": 0.0}}, {"quantity": "adsorption energy", "definition": "The energy of the adsorbed complex less that of the reactants apart. It's negative where the gas binds, before it reacts. Only places near the reacting sites were searched.", "eV": {"r²SCAN+rVV10": -0.22, "CCSD(T) on a cluster": -0.18, "HSE06-D3(BJ)": -0.2, "rev-vdW-DF2": -0.21, "RPBE": 0.11, "ωB97M-V": -0.17}, "agreement": "The slab's 4 methods with dispersion agree on the sign, and span 0.05 eV, or 23% of r²SCAN+rVV10's value. RPBE, without dispersion, has the opposite sign to r²SCAN+rVV10.", "zero_point_term_to_add_eV": {"r²SCAN+rVV10": 0.01}}, {"quantity": "reaction energy", "definition": "The energy of the path's end less that of the reactants apart. It's negative where the step releases energy. The product is the minimum in which this path ends, and may not be the lowest.", "eV": {"r²SCAN+rVV10": -2.46, "CCSD(T) on a cluster": -2.48, "HSE06-D3(BJ)": -2.34, "rev-vdW-DF2": -2.19, "RPBE": -1.11, "ωB97M-V": -2.62}, "agreement": "The slab's 4 methods with dispersion agree on the sign, and span 0.43 eV, or 17% of r²SCAN+rVV10's value. RPBE, without dispersion, has the same sign as r²SCAN+rVV10.", "zero_point_term_to_add_eV": {"r²SCAN+rVV10": 0.05}}], "rate_constants": {"about": "log₁₀ of rates in s⁻¹ over one saddle at one site, by harmonic transition-state theory. Each takes its method's energies, and r²SCAN+rVV10's quantum vibrations of the atoms that the zero-point terms cover, with those under 50 cm⁻¹ raised to that. The spread is that of the methods with dispersion. It isn't the whole error, since tunnelling, other paths, anharmonic motion and the other atoms' entropy are left out. None is given where a barrier is too low for the theory, or from a molecule that the method binds by under 3kT. They haven't been checked against measurements, and aren't rates of growth or etching.", "tables": [{"of": "From the gas over the saddle. It's for a free site and an ideal gas at 1 Torr, and holds while adsorbed molecules mostly desorb again. None is given where they would mostly fill the site.", "rates": [{"celsius": 25, "log10_per_second": {"r²SCAN+rVV10": -4.3, "CCSD(T) on a cluster": -5.1, "HSE06-D3(BJ)": -5.1, "rev-vdW-DF2": -3.9, "RPBE": -20.1, "ωB97M-V": -5.0}, "spread_in_decades": 1.2}, {"celsius": 250, "log10_per_second": {"r²SCAN+rVV10": -1.4, "CCSD(T) on a cluster": -1.9, "HSE06-D3(BJ)": -1.8, "rev-vdW-DF2": -1.2, "RPBE": -10.4, "ωB97M-V": -1.8}, "spread_in_decades": 0.7}, {"celsius": 600, "log10_per_second": {"r²SCAN+rVV10": 0.3, "CCSD(T) on a cluster": 0.0, "HSE06-D3(BJ)": 0.0, "rev-vdW-DF2": 0.4, "RPBE": -5.1, "ωB97M-V": 0.0}, "spread_in_decades": 0.4}]}, {"of": "From the adsorbed complex over the saddle. The molecule can desorb instead, so this doesn't rank gases by how readily they react.", "rates": [{"celsius": 25, "log10_per_second": {"r²SCAN+rVV10": 2.3, "CCSD(T) on a cluster": 2.2, "HSE06-D3(BJ)": 1.8, "rev-vdW-DF2": 2.8, "RPBE": null, "ωB97M-V": 2.3}, "spread_in_decades": 1.0}, {"celsius": 250, "log10_per_second": {"r²SCAN+rVV10": 6.4, "CCSD(T) on a cluster": 6.3, "HSE06-D3(BJ)": 6.1, "rev-vdW-DF2": 6.7, "RPBE": null, "ωB97M-V": 6.4}, "spread_in_decades": 0.6}]}, {"of": "Backwards from the path's end over the saddle.", "rates": [{"celsius": 25, "log10_per_second": {"r²SCAN+rVV10": -33.9, "CCSD(T) on a cluster": -35.2, "HSE06-D3(BJ)": -32.8, "rev-vdW-DF2": -28.9, "RPBE": -27.0, "ωB97M-V": -37.3}, "spread_in_decades": 8.4}, {"celsius": 250, "log10_per_second": {"r²SCAN+rVV10": -13.5, "CCSD(T) on a cluster": -14.3, "HSE06-D3(BJ)": -12.9, "rev-vdW-DF2": -10.7, "RPBE": -9.6, "ωB97M-V": -15.5}, "spread_in_decades": 4.8}, {"celsius": 600, "log10_per_second": {"r²SCAN+rVV10": -2.7, "CCSD(T) on a cluster": -3.2, "HSE06-D3(BJ)": -2.3, "rev-vdW-DF2": -1.0, "RPBE": -0.4, "ωB97M-V": -3.9}, "spread_in_decades": 2.9}]}]}, "notes": ["A separate search over sites and conformers found no product of this equation alone that lies more than 0.05 eV below this path's."], "states": {"about": "All of these are r²SCAN+rVV10's, unless a key names another method. An atom's number is its place in the cell, and a bonded neighbour is any atom within about 1.3 times the sum of the covalent radii, which at a saddle can be a mere contact. Energies count from the surface before the step, with any arriving gas far away. An imaginary wavenumber is from DFT's curvature along a direction that the optimiser's model gave, so its size is a lower limit. Bader's charges are left out where their basins were doubtful, and on a slab with covalent bonds between like atoms, where their signs can mislead. Löwdin's are on another scale, and are too positive by the electrons that their orbitals miss, as their mean shows. A slab's gap and edges are those of the whole thin slab at its k-points, surface states and underside included, so they aren't the material's own. Those points omit Γ, so they can overstate even the slab's gap, and serve only to compare states. Where a molecule has no bound empty level, its LUMO is a state of its box. The dipole is the whole cell's, and is positive where its positive end is on top.", "in_order": [{"state": "the surface before the step", "is": "a minimum", "lengths_Å": {"Si49–Ge48": 2.48}, "bonded_neighbours_Å": {"Ge48": "Si33 2.39, Si56 2.43, Si36 2.45, Si49 2.48", "Si49": "Cl81 2.08, Cl73 2.13, Si41 2.39, Ge48 2.48"}, "loewdin_charges_e": {"Ge48": -0.14, "Si49": 0.68, "mean of all atoms": 0.04}, "gap_eV": {"r²SCAN+rVV10": 1.48, "HSE06-D3(BJ)": 1.93}, "band_edges_from_the_vacuum_eV": {"r²SCAN+rVV10": {"highest_filled": -6.11, "lowest_empty": -4.63}, "HSE06-D3(BJ)": {"highest_filled": -6.44, "lowest_empty": -4.51}}, "dipole_e_Å": -0.62}, {"state": "the arriving gas", "is": "a molecule of Cl₂", "lengths_Å": {"Cl83–Cl84": 1.99}, "bonded_neighbours_Å": {"Cl83": "Cl84 1.99", "Cl84": "Cl83 1.99"}, "loewdin_charges_e": {"Cl83": 0.05, "Cl84": 0.05, "mean of all atoms": 0.05}, "homo_lumo_gap_eV": {"r²SCAN+rVV10": 3.47, "HSE06-D3(BJ)": 4.75}}, {"state": "the adsorbed complex", "is": "a minimum off the path, the lowest that was found with the gas whole, which may lie at another site", "energy_eV": -0.22, "lengths_Å": {"Cl83–Cl84": 2.01, "Cl83–Cl81": 3.02, "Cl83–Cl82": 3.57}, "bonded_neighbours_Å": {"Cl81": "Si49 2.11", "Cl82": "Si52 2.09", "Cl83": "Cl84 2.01", "Cl84": "Cl83 2.01"}, "loewdin_charges_e": {"Cl81": -0.19, "Cl82": -0.14, "Cl83": 0.04, "Cl84": 0.02, "mean of all atoms": 0.04}, "gap_eV": {"r²SCAN+rVV10": 1.48, "HSE06-D3(BJ)": 1.92}, "dipole_e_Å": -0.7}, {"state": "the path's start", "is": "a minimum", "energy_eV": -0.16, "lengths_Å": {"Si49–Cl83": 4.75, "Ge48–Cl84": 4.98, "Cl83–Cl84": 2.0, "Si49–Ge48": 2.45}}, {"state": "the saddle", "is": "a saddle", "energy_eV": 0.35, "lengths_Å": {"Si49–Cl83": 4.51, "Ge48–Cl84": 3.05, "Cl83–Cl84": 2.05, "Si49–Ge48": 2.6}, "angles_deg": {"Cl84–Cl83–Si49": 26, "Ge48–Si49–Cl83": 87, "Cl83–Cl84–Ge48": 171, "Si49–Ge48–Cl84": 59}, "imaginary_wavenumber_per_cm": 51, "bonded_neighbours_Å": {"Ge48": "Si56 2.46, Si33 2.47, Si36 2.49, Si49 2.60", "Si49": "Cl73 2.06, Cl81 2.08, Si41 2.30, Ge48 2.60", "Cl83": "Cl84 2.05", "Cl84": "Cl83 2.05"}, "loewdin_charges_e": {"Ge48": -0.1, "Si49": 0.64, "Cl83": -0.01, "Cl84": 0.06, "mean of all atoms": 0.04}, "gap_eV": {"r²SCAN+rVV10": 1.27, "HSE06-D3(BJ)": 1.86}, "dipole_e_Å": -0.62}, {"state": "the path's end", "is": "a minimum", "energy_eV": -2.46, "lengths_Å": {"Si49–Cl83": 2.08, "Ge48–Cl84": 2.26, "Cl83–Cl84": 3.09, "Si49–Ge48": 4.42}, "bonded_neighbours_Å": {"Ge48": "Cl84 2.26, Si33 2.36, Si56 2.37, Si36 2.41", "Si49": "Cl73 2.07, Cl83 2.08, Cl81 2.08, Si41 2.48", "Cl83": "Si49 2.08", "Cl84": "Ge48 2.26"}, "loewdin_charges_e": {"Ge48": 0.17, "Si49": 0.85, "Cl83": -0.21, "Cl84": -0.2, "mean of all atoms": 0.04}, "gap_eV": {"r²SCAN+rVV10": 1.64, "HSE06-D3(BJ)": 2.1}, "dipole_e_Å": -0.76}]}, "structures": {"about": "Positions in Å of the reacting groups and the atoms that hold them, with the vacuum along +z. The minima and saddles are r²SCAN+rVV10's. The slab is periodic in its plane, so two bonded atoms may be printed a cell apart.", "the path's start": "Si33 0.03 5.42 12.54; Si36 2.82 2.68 12.33; Si41 4.17 6.93 13.59; Ge48 1.57 4.02 13.88; Si49 3.02 5.60 15.07; Si56 0.56 2.14 15.01; Cl73 1.60 6.63 16.09; Cl81 4.50 5.45 16.54; Cl83 2.46 5.99 19.77; Cl84 1.56 4.47 18.84", "the saddle": "Si33 0.02 5.42 12.54; Si36 2.78 2.76 12.43; Si41 4.24 6.88 13.55; Ge48 1.48 4.12 14.05; Si49 3.05 5.83 15.22; Si56 0.51 2.08 15.03; Cl73 2.34 7.62 15.94; Cl81 4.49 5.52 16.70; Cl83 0.47 5.30 18.89; Cl84 1.01 4.95 16.95", "the path's end": "Si33 -0.14 5.44 12.23; Si36 2.82 2.77 12.27; Si41 4.23 6.79 14.12; Ge48 1.14 3.95 13.53; Si49 3.54 6.26 16.44; Si56 0.44 2.15 14.91; Cl73 3.12 8.27 16.71; Cl81 5.35 5.75 17.34; Cl83 2.29 5.49 17.91; Cl84 1.29 5.67 14.99"}, "notes_on_the_results": {"doubts": ["The layer is crowded, with a Cl of the reacting atom 3.02 Å from another atom's, and the energies include that strain or its relief."]}, "run_times": ["r²SCAN+rVV10 relaxation, with the learned potential PET-MAD choosing the steps, 11 runs (80 to 84 atoms): 36 to 232 s each on 16 vCPUs (AMD EPYC, Intel Xeon, Intel Xeon 6975P-C).", "r²SCAN+rVV10 single point, with a search for lower electronic states, 14 runs (80 to 84 atoms): 64 to 134 s each on 16 vCPUs (AMD EPYC, Intel Xeon, Intel Xeon 6975P-C).", "search for the lowest product with the learned potential PET-MAD and D3(BJ), 2 runs (82 to 84 atoms): 164 to 434 s each on 16 vCPUs (AMD EPYC, Intel Xeon).", "r²SCAN+rVV10 relaxation of a molecule in the DFT code, with the learned potential PET-MAD choosing the steps (2 atoms): 10 s on 8 vCPUs (AMD EPYC).", "r²SCAN+rVV10 single point of a molecule in the DFT code, with a search for lower electronic states (2 atoms): 13 s on 8 vCPUs (AMD EPYC).", "relaxations with the learned potential PET-MAD and D3(BJ) (82 atoms): 174 s on 8 vCPUs (AMD EPYC).", "search for the step's paths with the learned potential PET-MAD and D3(BJ) (84 atoms): 3,069 s on 16 vCPUs (AMD EPYC).", "starts for a second search with the learned potential PET-MAD and D3(BJ) (84 atoms): 345 s on 8 vCPUs (AMD EPYC).", "searches for saddles and their ends with a learned potential, and not DFT (84 atoms): 180 s on one shared H100.", "r²SCAN+rVV10 search for saddles and their ends in the DFT code, with the learned potential PET-MAD choosing the steps (84 atoms): 481 s on 16 vCPUs (Intel Xeon).", "first guesses at the step's saddles with the learned potential PET-MAD and D3(BJ) (84 atoms): 302 s on 16 vCPUs (AMD EPYC).", "relaxations with a learned potential, and not DFT (84 atoms): 66 s on one shared H100.", "checks of the proposed structures with the learned potential PET-MAD and D3(BJ) (84 atoms): 21 s on 8 vCPUs (AMD EPYC).", "rev-vdW-DF2 single point of a molecule in the DFT code, with a search for lower electronic states (2 atoms): 9 s on 8 vCPUs (AMD EPYC).", "RPBE single point of a molecule in the DFT code, with a search for lower electronic states (2 atoms): 5 s on 8 vCPUs (AMD EPYC).", "HSE06-D3(BJ) single point of a molecule in the DFT code, with a search for lower electronic states (2 atoms): 9 s on 8 vCPUs (AMD EPYC).", "ωB97M-V single point of a molecule in the DFT code, with a search for lower electronic states (2 atoms): 19 s on 8 vCPUs (AMD EPYC).", "rev-vdW-DF2 single point, with a search for lower electronic states (82 atoms): 93 s on 16 vCPUs (Intel Xeon).", "RPBE single point, with a search for lower electronic states (82 atoms): 44 s on 16 vCPUs (AMD EPYC).", "HSE06-D3(BJ) single point, with a search for lower electronic states (82 atoms): 13 s on one H200.", "ωB97M-V single point, with a search for lower electronic states (82 atoms): 32 s on one H200.", "rev-vdW-DF2 single points on 3 structures in the DFT code, with a search for lower electronic states (84 atoms): 274 s on 16 vCPUs (AMD EPYC 9755).", "RPBE single points on 3 structures in the DFT code, with a search for lower electronic states (84 atoms): 212 s on 16 vCPUs (AMD EPYC 9755).", "HSE06-D3(BJ) single points on 3 structures in the DFT code, with a search for lower electronic states (84 atoms): 45 s on one H100.", "ωB97M-V single points on 3 structures in the DFT code, with a search for lower electronic states (84 atoms): 118 s on one H100.", "r²SCAN+rVV10 force constants by finite differences in the DFT code, 4 runs (82 to 84 atoms): 425 to 972 s each on 16 vCPUs (AMD EPYC, AMD EPYC 9755, Intel Xeon).", "r²SCAN+rVV10 force constants by finite differences in the DFT code (2 atoms): 23 s on 8 vCPUs (AMD EPYC).", "single points of a molecule or a capped cluster in HSE06-D3(BJ), ωB97M-V, r²SCAN+rVV10, in a triple-zeta basis, in the DFT code, 5 runs (2 to 22 atoms): 3 to 45 s each on 8 vCPUs (AMD EPYC, AMD EPYC 9755).", "CCSD(T) of a molecule or a capped cluster in a triple-zeta basis, with MP2 in a quadruple-zeta one, in the DFT code (20 atoms): 150 s on 16 vCPUs (AMD EPYC).", "CCSD(T) of a molecule or a capped cluster in a triple-zeta basis, with MP2 in a quadruple-zeta one, in the DFT code (2 atoms): 4 s on 8 vCPUs (AMD EPYC).", "CCSD(T) of a molecule or a capped cluster in a triple-zeta basis, with MP2 in a quadruple-zeta one, in the DFT code, 3 runs (22 atoms): 82 to 149 s each on 32 vCPUs (AMD EPYC, AMD EPYC 9755)."]}